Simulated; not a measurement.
{"formula": "TaNb2Sb", "space_group": "P4_2/mmc", "property": "optical response and colour of a metal", "method": {"name": "r²SCAN", "program": "dft", "known_error": "In our tests on 21 metals, its reflectance near 633 nm missed the measured one by 4 percentage points in the median, but by 19 to 28 in copper, TiN and AuAl₂, and in an earlier test by 38 in VN."}, "notes": ["The spectrum is that of independent particles, without local fields or spin–orbit coupling. The free electrons' damping isn't calculated, but taken as 0.1 eV. The transitions between bands are smeared by 0.1 eV, and their lifetimes, which would smooth peaks and dips, are left out.", "A reflectance is a flat surface's at normal incidence, and the colour is that of its mirror reflection in daylight. They and ε are means over polarisations. The film is free-standing and has that mean ε, and the sunlight is AM1.5G. The sphere is far smaller than the wavelength, and a value for a range is a mean over photon energy. The dip is the lowest clear local minimum from 390 to 750 nm, and its place is only rough.", "The lowest plasmon is taken as the first energy at which ε₁ rises through zero with an ε₂ under 2, or under 5 if that zero is sharp. The strongest peak of energy loss can lie far higher. Over 8 eV ε₁ often grazes zero, so the plasmon can be many eV wide, and another zero could have counted. Its energy hasn't been tested against measurement."], "structure": {"cell": {"a": 5.268, "c": 5.294}, "sites": [["Ta", "2e", 0, 0, 0.25], ["Nb", "4k", 0.2493, 0.5, 0.5], ["Sb", "2c", 0, 0.5, 0]], "relaxed_in": "r²SCAN", "starting_structure": "a calculated one from the Open Quantum Materials Database"}, "values": {"unscreened_plasma_energy_of_free_electrons_eV": 2.49, "least_unscreened_plasma_energy_over_polarisations_eV": 2.43, "polarisation_of_plasmon_and_onset": "none, as they are those of the mean ε", "lowest_plasmon_eV": 20.31, "interband_onset_eV": null, "reflectance_percent": {"450 nm": 56, "550 nm": 56, "633 nm": 54, "650 nm": 55}, "permittivity_at_633_nm": {"ε1": 6.4, "ε2": 26}, "dip_in_reflectance": {"wavelength_nm": 620, "reflectance_percent": 54}, "interband_ε2": {"0.5 eV": 87, "0.75 eV": 55, "1 eV": 40, "1.25 eV": 35, "1.5 eV": 37, "2 eV": 26, "3 eV": 21, "5 eV": 10}, "colour_CIELAB": {"L*": 80, "a*": -2, "b*": -1, "C*": 2}, "sunlight_absorbed_by_an_opaque_piece_percent": 41, "daylight_through_a_10_nm_film_percent": 15, "width_of_hyperbolic_range_eV": 0.0, "absorption_of_a_small_sphere_in_water_um2_per_um3": {"400 to 700 nm": 9.9, "700 to 1350 nm": 3.7}, "mean_interband_ε2_from_800_to_2500_nm": 47}, "ground_state": {"method": "r²SCAN", "program": "dft", "energy_above_hull_meV_per_atom": 1, "magnetic_order": "none"}, "notes_on_the_results": {"notes": ["The free electrons' plasma energy is 2.49 eV (2.5 across c and 2.4 along c). The mean ε₁ first rises through zero at 0.26 eV, but with an ε₂ of 172 that is too damped to count as a plasmon. The lowest zero that is sharp, or has little loss, is the plasmon at 20.31 eV.", "The mean ε₂ of the transitions between bands is already over 1 at 0.3 eV, the lowest energy that is looked at, so no onset is given. A clear window, in which it stays under 1 just above the plasmon, is looked for only where the plasmon lies under 5 eV.", "At 633 nm, depending on the polarisation, it reflects 55% across c and 52% along c, a contrast of 3 points.", "The absorption of a small sphere of it in water has no strong, clear peak between 0.5 and 5 eV, but rises to 51 μm² per μm³ by 5 eV. The sphere's plasmon needs ε₁ near −3.5 and a small ε₂.", "From 0.3 eV, the lowest energy that is looked at, to 0.79 eV, ε₁ is negative for one polarisation and positive for another, and that is the widest of several such stretches. But to count as hyperbolic it has to be larger in size than ε₂ in both, and no such range is 0.05 eV wide. Within that stretch it comes nearest at 0.52 eV, where ε is −6.9 + 88i across c and 7.2 + 86i along c."]}, "run_times": {"this_property": ["r²SCAN single point with independent-particle optics (8 atoms, 392 k-points, 196-point k-mesh for the optics, 130 bands, k·p interpolation between the k-points): 70 s on 4 vCPUs (AMD EPYC)."]}}